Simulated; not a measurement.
{"formula": "NbIr2Zn", "space_group": "I4/mmm", "property": "relaxed structure and formation energy", "method": {"name": "r²SCAN", "program": "our DFT code", "known_error": "On alloys and other crystals with few anions or none in our tests, it missed measured formation enthalpies by 0.05 eV per atom and volumes by 1.5% on average. Its competing phases and elements may have used any of our builds. Put on one zero, their energies agreed within 0.13 meV per atom in nine of ten, but about one magnetic run in fifty ended in another state."}, "notes": ["A learned potential took the relaxation's first steps, and DFT finished it. No distortion of lower symmetry was looked for, except any that an order of spins or orbitals brings, so the crystal may be unstable against one.", "The values with spin–orbit coupling rest on a further run, with no atom moved. All the others leave it out. In our tests on six compounds, our DFT code and VASP differed by 0.01 eV per atom on average in the coupling's effect on the formation energy.", "The hull is built from a list of measured and predicted phases of these elements, in the same method. Most of those were relaxed by a learned potential and then loosely by DFT, which in a few left the potential's cell as it was.", "In our tests the cohesive energies of 22 transition metals missed by 0.4 eV per atom on average, and a compound carries its elements' errors in proportion.", "The states at the Fermi level are averaged over about 0.1 eV.", "The formation energy is relative to bcc Nb, fcc Ir and hcp Zn."], "values": {"formation_energy_eV_per_atom": -0.572, "energy_above_hull_meV_per_atom": 0, "cohesive_energy_eV_per_atom": 6.11, "band_gap_eV": 0.0, "states_at_fermi_level_per_eV_per_atom": 0.31, "unenhanced_sommerfeld_coefficient_mJ_per_K2_per_mol_of_atoms": 0.74, "density_g_per_cm3": 15.17, "volume_Å3_per_atom": 14.85, "magnetic_order": "none", "formation_energy_with_spin_orbit_eV_per_atom": -0.557, "band_gap_with_spin_orbit_eV": 0.0, "states_at_fermi_level_with_spin_orbit_per_eV_per_atom": 0.33, "dimensions_of_bonding": 3, "is_polar": false, "nearest_neighbours_Å": {"Ir–Zn": 2.71, "Nb–Ir": 2.71}, "neighbours": {"Nb": "8 Ir at 2.71 Å and 4 Zn at 2.88 Å [cuboctahedron]", "Ir": "4 Nb at 2.71 Å, 4 Zn at 2.71 Å and 4 Ir at 2.88 Å [cuboctahedron]", "Zn": "8 Ir at 2.71 Å and 4 Nb at 2.88 Å [cuboctahedron]"}, "lowest_mixture_of_other_formulas": [{"formula": "NbIr3", "space_group": "P6_3/mmc", "share_of_atoms": 0.458, "formation_energy_eV_per_atom": -0.687, "structure_is_by_analogy": true}, {"formula": "NbIrZn", "space_group": "P-62m", "share_of_atoms": 0.406, "formation_energy_eV_per_atom": -0.475, "structure_is_from": "Alexandria"}, {"formula": "Ir2Zn11", "space_group": "I-43m", "share_of_atoms": 0.135, "formation_energy_eV_per_atom": -0.225, "structure_is_from": "the Materials Project"}], "energy_above_that_mixture_meV_per_atom": -34}, "structure": {"cell": {"a": 4.071, "c": 7.169}, "sites": [["Nb", "2a", 0, 0, 0], ["Ir", "4d", 0, 0.5, 0.25], ["Zn", "2b", 0, 0, 0.5]], "relaxed_in": "r²SCAN", "before_relaxation": {"source": "a calculated one from the Alexandria database", "space_group": "I4/mmm", "cell": {"a": 4.082, "c": 7.315}, "sites": [["Nb", "2a", 0, 0, 0], ["Ir", "4d", 0, 0.5, 0.25], ["Zn", "2b", 0, 0, 0.5]]}}, "notes_on_the_results": {"notes": ["The NbIr₃ in the mixture lies 9 meV per atom below a measured form, which is in space group Pm-3m (COD 1538111).", "Learned potentials relaxed some other structures of this formula and put them higher, and DFT didn't calculate them. The nearest is in space group Fm-3m, and is estimated to lie about 120 meV per atom higher.", "The relaxed crystal is itself among the listed phases, one from Alexandria.", "No lower state came from starting with parallel spins."]}, "run_times": {"relaxation_and_ground_state": ["The learned potential PET-MAD, first guess at the structure, which DFT may not use (4 atoms): 11 s on 4 vCPUs (AMD EPYC).", "Our DFT code, r²SCAN single point, 4 runs (4 atoms): from 5 s (576 k-points, light settings) to 8 s (144 k-points, spin-polarised) on 4 vCPUs (AMD EPYC), summing to 26 s.", "Our DFT code, r²SCAN relaxation (4 atoms, 9×9×9 k-mesh, 5 steps): 11 s on 4 vCPUs (AMD EPYC).", "Our DFT code, r²SCAN relaxation (4 atoms, 3,456 k-points, 4 steps): 8 s on 16 vCPUs (AMD EPYC).", "Our DFT code, r²SCAN single point with band energies (4 atoms, 800 k-points, bands at 301 k-points): 12 s on 4 vCPUs (AMD EPYC).", "Our DFT code, r²SCAN single point with density of states (4 atoms, 14×14×14 k-mesh): 13 s on 4 vCPUs (AMD EPYC).", "Our DFT code, r²SCAN+SOC single point with density of states (4 atoms, 14×14×14 k-mesh): 16 s on 16 vCPUs (AMD EPYC).", "Together these used 11 vCPU-minutes."]}}